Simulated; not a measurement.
{"formula": "NiP2", "space_group": "C2/c", "property": "the band gap in LAK, TASK, mTASK or HLE17, semilocal stand-ins for a hybrid", "method": {"name": "a meta-GGA made for gaps, starting from the crystal as relaxed in r²SCAN", "program": "VASP 6.6.1", "settings": {"functional": "HLE17"}, "run_in": "HLE17", "in_general": "Each meta-GGA is self-consistent on the ground state's structure and magnetic order, without spin–orbit coupling. In our tests against measured gaps, mean errors for s–p semiconductors and wide-gap insulators were: TASK +0.1 and −0.5 eV, mTASK +0.4 and +0.5, LAK −0.2 and −2.4, HLE17 −0.3 and −1.7, and r²SCAN −0.6 and −2.5. All were low for oxides with empty d shells, and TASK averaged −0.7 in oxides and fluorides. VASP gives the levels, and our own scripts find the band edges. Any check in GPAW calls Libxc through a wrapper of our own for LAK and HLE17, and makes some of its PAW files afresh.", "caveats": ["HLE17's authors scaled its exchange and correlation empirically, partly to match semiconductors' measured band gaps, and this crystal may have been among those used."]}, "structure": {"cell": {"a": 6.472, "b": 5.574, "c": 5.596, "beta": 119.16}, "sites": [["Ni", "4c", 0.25, 0.25, 0], ["P", "8f", 0.1953, 0.115, 0.3332]], "relaxed_in": "r²SCAN", "starting_structure": "a measured one from the Crystallography Open Database"}, "values": {"band_gap_in_HLE17_in_eV": 0.67, "excess_of_the_least_direct_gap_over_the_band_gap_in_HLE17_in_eV": 0.19}, "notes_on_the_results": {"notes": ["Band gap in HLE17, by VASP, on the structure that r²SCAN gave: 0.67 eV, indirect, from a point near k = (0.41, 0.23, −0.38) to a point near k = (0.21, 0, 0.1). The least direct gap is 0.86 eV, at Γ. Here k is in the reciprocal axes of the conventional cell.", "Band gap in r²SCAN itself, by our DFT code in the ground state: 0.49 eV, indirect, from a point near k = (0.45, 0.22, −0.44) to a point near k = (0.5, 0, −0.62)."]}, "run_times": {"this_calculation": ["VASP, HLE17 ground state and band-edge search (6 atoms, 216 k-points): 5.1 min on 16 vCPUs (AMD EPYC)."]}}